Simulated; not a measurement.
{"formula": "YCrTaO6", "space_group": "P-31c", "property": "lattice thermal conductivity", "of": {"temperature_K": 300}, "method": {"name": "harmonic phonons by finite displacements in r²SCAN+U", "program": "Our DFT code for the forces and phonopy 4.13 for the interpolation, with our own scripts for the force constants and sums", "known_error": "In our tests of r²SCAN, 11 of 136 crystals with a measured structure had an imaginary mode, and in 7 crystals whose lowest mode was at 20i to 73i cm⁻¹, VASP's lay within 9 cm⁻¹ of it."}, "notes": ["The values leave out spin–orbit coupling.", "The remaining notes are on the crystal's structure and ground state.", "r²SCAN+U can choose the wrong magnetic order, or give one to a crystal that really has none."], "caution": "Some of these results are doubtful; see the notes after them.", "structure": {"cell": {"a": 5.099, "c": 9.709}, "sites": [["Y", "2b", 0, 0, 0], ["Cr", "2c", "1/3", "2/3", 0.25], ["Ta", "2d", "2/3", "1/3", 0.25], ["O", "12i", 0.0097, 0.366, 0.1404]], "relaxed_in": "r²SCAN+U (U = 1 eV on Cr)", "starting_structure": "a calculated one from the Open Quantum Materials Database"}, "values": {"conductivity_W_per_m_K": null}, "ground_state": {"method": "r²SCAN+U", "program": "our DFT code", "energy_above_hull_meV_per_atom": 84, "magnetic_order": "ferromagnetic"}, "notes_on_the_results": {"notes": ["Those differ slightly, which adds to the error of any difference between the runs, and can by itself fail a check.", "No conductivity was calculated, since the Boltzmann equation needs every phonon to be real.", "There are imaginary modes at 4 of the 4 wavevectors that were calculated. The lowest calculated mode is 308i cm⁻¹ at M. It has 71% of its kinetic energy on O and 21% on Ta. O moves furthest. So the crystal, as calculated, would distort at 0 K.", "The remaining notes are on the crystal's structure and ground state.", "In our tests on oxides of tetravalent or pentavalent Cr, so narrow a gap in r²SCAN with a U was typically a quarter of HSE06's. So it may be several times too narrow, though the only one that we could set against measurement was too wide."]}, "run_times": {"this_property": ["Our DFT code, r²SCAN+U single point, 48 runs (spin-polarised): from 17 s (18 atoms, 384 k-points) to 5.7 min (36 atoms, 192 k-points) on 16 vCPUs, summing to 2.9 h.", "Our DFT code, PBEsol+U single point, 9 runs (18 atoms, spin-polarised): from 7 s (32 k-points, light settings) to 25 s (48 k-points) on 4 vCPUs (AMD EPYC), summing to 2.1 min.", "Our DFT code, PBEsol+U search for the lowest filling of the orbitals, 2 runs (18 atoms, 12 k-points, spin-polarised, light settings): 5 to 65 s each on 4 vCPUs (AMD EPYC).", "Our DFT code, PBEsol+U single point, 2 runs (18 atoms, spin-polarised): 13 s (32 k-points, light settings) and 23 s (48 k-points) on 4 vCPUs (AMD EPYC).", "Our DFT code, PBEsol+U relaxation (18 atoms, 108 k-points, spin-polarised, 5 steps): 14 s on 16 vCPUs (AMD EPYC).", "Our DFT code, PBEsol+U single point with band energies, 2 runs (18 atoms, 256 k-points, spin-polarised): 13 s (bands at 15 k-points) and 14 s (bands at 74 k-points) on 16 vCPUs (AMD EPYC).", "Our DFT code, PBEsol+U DFPT permittivity and Born charges with their ground state (18 atoms, 256 k-points, further k-points of its own for the field's response, spin-polarised): 86 s on 16 vCPUs (AMD EPYC).", "phonopy, phonon spectrum and thermal properties from given force constants (18 atoms): 6 s on 4 vCPUs (AMD EPYC).", "phonopy, phonon density of states from given force constants (18 atoms): 3 s on 4 vCPUs (AMD EPYC).", "Together these used 47 vCPU-hours."]}}